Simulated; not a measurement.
{"formula": "Tl3AcBi2Te6", "space_group": "C2/m", "property": "electric field gradients and quadrupole couplings", "method": {"name": "r²SCAN+rVV10", "program": "dft", "known_error": "In our tests on 74 crystals, 83 quadrupole couplings of various elements lay typically 10% from the measured ones, and within 25% four times in five, though small ones can be far off."}, "notes": ["The gradients are for atoms at rest. Vzz is the tensor's principal value of largest size. A coupling is the size of eQVzz/h, for the isotope's tabulated quadrupole moment Q (Stone, IAEA, INDC(NDS)-0833, 2021, and for Bi arXiv:2503.19488). A site's number counts its element's sites in the structure's order. The gradients are calculated with harder PAW data than usual, which can change the gradients at elements other than Bi by about a tenth.", "Spin–orbit coupling is left out, which can move the gradients at and beside Tl, Bi and Te. In our tests it moved some heavy elements' by next to nothing, and Bi's in Bi₂Se₃ by over half.", "The remaining notes are on the crystal's structure and ground state.", "The ground state's two gaps alone don't show whether spin–orbit coupling has inverted the bands.", "Without spin–orbit coupling, the gap in r²SCAN+rVV10 of a compound of Pb, Bi or Po can be far wider than the real one, as it is in PbTe and Bi₂Te₃.", "With spin–orbit coupling a gap in r²SCAN+rVV10 is usually too narrow, unless the bands are inverted, so it needn't be nearer the real one than the gap without."], "caution": "Some of these results are doubtful; see the notes after them.", "values": {"sites": {"Tl1": {"Vzz_1e21_V_per_m2": -6.46, "asymmetry": 0.01}, "Tl2": {"Vzz_1e21_V_per_m2": -3.91, "asymmetry": 0.87}, "Bi": {"Vzz_1e21_V_per_m2": -5.27, "asymmetry": 0.45, "Vzz_axis": "at 52° to its shortest bond (to Te)", "isotope": "209Bi", "quadrupole_coupling_size_MHz": 53.8, "highest_NQR_line_MHz": 8.81}, "Ac": {"Vzz_1e21_V_per_m2": 6.37, "asymmetry": 0.55}, "Te1": {"Vzz_1e21_V_per_m2": -25.5, "asymmetry": 0.17}, "Te2": {"Vzz_1e21_V_per_m2": -24.5, "asymmetry": 0.09}}}, "structure": {"cell": {"a": 8, "b": 13.797, "c": 8.353, "beta": 108.52}, "sites": [["Tl", "2a", 0, 0, 0], ["Tl", "4g", 0, 0.3389, 0], ["Bi", "4h", 0, 0.1669, 0.5], ["Ac", "2d", 0, 0.5, 0.5], ["Te", "4i", 0.2259, 0, 0.7237], ["Te", "8j", 0.2513, 0.3262, 0.7299]], "relaxed_in": "r²SCAN+rVV10", "starting_structure": "a calculated one from the Alexandria database"}, "ground_state": {"method": "r²SCAN+rVV10", "program": "dft", "energy_above_hull_meV_per_atom": 24, "magnetic_order": "none"}, "notes_on_the_results": {"notes": ["By Löwdin's projections, Bi's p orbital along the axis of Vzz holds 0.84 electrons, and the two across it 0.83 each on average. These counts move charge from anions to cations, so they compare only between sites with like neighbours, and to about 0.03 electron. In our tests an imbalance of under 0.2 electron followed the gradient poorly.", "Where the asymmetry is near 1, Vzz's sign and axis say little."]}, "run_times": {"this_property": ["r²SCAN+rVV10 single point with electric field gradients (12 atoms, 100 k-points, 800 eV cutoff): 22 s on 16 vCPUs (AMD EPYC).", "r²SCAN+rVV10 single point (12 atoms, 100 k-points): 28 s on 16 vCPUs (Intel Xeon).", "Together these used 13 vCPU-minutes."]}}